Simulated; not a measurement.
{"formula": "C9H9FN2O", "space_group": "P-1", "property": "effective masses", "method": {"name": "r²SCAN+rVV10 without spin–orbit coupling or phonons, as the bare bands' conductivity masses, averaged over each edge's carriers at 300 K", "program": "The DFT code and BoltzTraP2 26.3.1"}, "notes": ["A carrier's mass is the harmonic mean over directions.", "The distance to the next band is the least at one k-point, among the states within 0.1 eV of the edge.", "Coordinates of k are in the reciprocal axes of the conventional cell.", "The remaining notes are on the crystal's structure and ground state.", "In a crystal of molecules, the gap in r²SCAN+rVV10 was typically 35 to 45% narrower than by G₀W₀ in our tests."], "structure": {"cell": {"a": 6.737, "b": 6.904, "c": 9.608, "alpha": 67.77, "beta": 80.73, "gamma": 74.22}, "sites": [["C", "2i", 0.0098, 0.2578, 0.3725], ["C", "2i", 0.0272, 0.1244, 0.2929], ["C", "2i", 0.1397, 0.0755, 0.8052], ["C", "2i", 0.151, 0.9314, 0.7223], ["C", "2i", 0.1746, 0.6594, 0.5609], ["C", "2i", 0.2444, 0.5543, 0.0766], ["C", "2i", 0.3308, 0.0756, 0.8659], ["C", "2i", 0.3394, 0.8496, 0.6562], ["C", "2i", 0.3503, 0.7166, 0.5757], ["H", "2i", 0.07, 0.35, 0.9359], ["H", "2i", 0.1756, 0.0632, 0.2439], ["H", "2i", 0.1766, 0.5593, 0.4967], ["H", "2i", 0.2967, 0.0745, 0.981], ["H", "2i", 0.3696, 0.5859, 0.1193], ["H", "2i", 0.3888, 0.22, 0.8005], ["H", "2i", 0.4527, 0.9338, 0.8686], ["H", "2i", 0.4787, 0.8932, 0.6639], ["H", "2i", 0.4974, 0.6593, 0.5228], ["O", "2i", 0.2742, 0.4228, 0.0133], ["N", "2i", 0.0407, 0.8076, 0.176], ["N", "2i", 0.0556, 0.6731, 0.0995], ["F", "2i", 0.1834, 0.3096, 0.3879]], "relaxed_in": "r²SCAN+rVV10", "starting_structure": "a measured one from the Crystallography Open Database"}, "values": {"electron_mass_mₑ": 4.8, "electron_masses_by_direction_mₑ": {"at 4° from c": 2.4, "at 12° from the normal to the ac plane": 5.9, "at 2° from the normal to the bc plane": 23}, "electron_density_of_states_mass_mₑ": 5.4, "effective_density_of_conduction_states_at_300_K_per_cm3": 3.2e+20, "conduction_bottom_at": "zone-boundary point k = (0.5, 0.5, 0.5)", "distance_to_the_next_conduction_band_eV": 0.26, "hole_mass_mₑ": 7.4, "hole_masses_by_direction_mₑ": {"at 5° from b": 2.8, "at 9° from the normal to the ab plane": 37, "at 5° from the normal to the bc plane": 47}, "hole_density_of_states_mass_mₑ": 9.6, "effective_density_of_valence_states_at_300_K_per_cm3": 7.4e+20, "valence_top_at": "zone-boundary point k = (0, 0.5, 0)", "distance_to_the_next_valence_band_eV": 0.08}, "ground_state": {"method": "r²SCAN+rVV10", "program": "dft", "energy_above_hull_meV_per_atom": 281, "magnetic_order": "none"}, "notes_on_the_results": {"notes": ["The remaining notes are on the crystal's structure and ground state.", "Its volume ends 8% smaller than in the measured structure from which it began. The calculation leaves out thermal and zero-point expansion."], "on_the_method": {"known_error": "We have no test on crystals of molecules or on bands as narrow as its electrons' and holes', whose masses depend strongly on the functional, and whose real carriers often hop as small polarons."}}, "run_times": {"this_property": ["r²SCAN+rVV10 single point with band energies, 6 runs (44 atoms, 24 k-points): from 6 s (bands at 1 k-point) to 26 s (bands at 320 k-points) on 16 vCPUs (AMD EPYC), summing to 1.8 min.", "BoltzTraP2, band interpolation and Boltzmann transport (44 atoms, 4 bands, 452 irreducible k-points): 5 s on 4 vCPUs (AMD EPYC).", "Together these used 28 vCPU-minutes."]}}